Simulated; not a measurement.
{"material": "amorphous Zn₄₀Si₃₆B₂₄ oxide", "family": "silicate glasses and oxynitrides", "design": {"base": "Si", "second": "Zn", "second_percent": 40, "third": "B", "third_percent": 24, "fourth": null, "fourth_percent": 0, "nitrogen": 0}, "nominal_atomic_percent": {"B": 9.68, "O": 59.68, "Si": 14.52, "Zn": 16.13}, "method": "One cell of this glass, which learned potentials quenched from the melt and DFT then relaxed. One cell's values scatter about the glass's. Springs kept the hot anions from pairing. So fast a quench leaves more disorder than a real glass has, and the composition may really crystallise or unmix. VASP then calculated the cells in r²SCAN+rVV10 at one k-point, without spin. A cell counts as relaxed if no force is over 0.15 eV/Å. A learned potential proposes how the ions follow a strain or a field, and directions in which it slides are pinned. That can leave one cell's modulus a fifth too high. The moduli are Voigt's averages, an upper bound. Neighbours are counted within 1.32 times the cation's usual distance to its three nearest anions, and their means are over the cations. The mean bond length averages each kind of bond's median. The formation energy is from the elements' crystals and molecules, whose runs had their own cutoff and k-meshes, with no correction. The electrons' responses are plain r²SCAN's. The spectrum is of independent electrons on a finer mesh, with the empty bands raised by HSE06's shift. Tauc's line is fitted where α is 30,000 to 200,000 per cm, and no gap is given where it ends well below the cells' lowest transitions. The index is at 633 nm, from ε∞ in a finite field, with that spectrum's dispersion.", "check_against_measurements": {"summary": "Against measurements on dense films and bulk glasses of oxides and oxynitrides, this method's mean error, and its root-mean-square error in a change, were: density 1% low and 5% (45 cases); Young's modulus 18% low and 21% (29 cases); index 1% high and 3% (34 cases); dielectric constant κ 3% low and 37% (76 cases); Tauc gap 13% low and 23% (31 cases, and 1 with no value). Over amorphous materials of all sorts, they were 1% high and 2% for 50 bond lengths, and 1% high and 13% for 53 coordination numbers. No formation energy or thermal conductivity was compared.", "properties": {"density": {"bar": "met", "least_change_taken_as_resolved": "12%"}, "Young's modulus": {"bar": "missed, with an error in a change of 21% (23% among films), against a bar of 11% and 64% for predicting no change", "least_change_taken_as_resolved": "26%"}, "refractive index": {"bar": "missed, with an error in a change of 4.1% among films, against a bar of 3.5% and 19% for predicting no change", "least_change_taken_as_resolved": "7%"}, "dielectric constant κ": {"bar": "missed, with an error in a change of 37% (45% among films), against a bar of 15% and 90% for predicting no change", "least_change_taken_as_resolved": "57%"}, "Tauc gap": {"bar": "missed, with an error in a change of 23%, against a bar of 9% and 39% for predicting no change", "least_change_taken_as_resolved": "26%"}, "mean bond length": {"bar": "missed, with an error in a change of 2.7% among films, against a bar of 2% and 22% for predicting no change", "least_change_taken_as_resolved": "4%"}, "mean coordination number": {"bar": "missed, with an error in a change of 13% (15% among films), against a bar of 10% and 69% for predicting no change", "least_change_taken_as_resolved": "17%"}}}, "atoms_in_the_cell": {"B": 10, "O": 62, "Si": 15, "Zn": 17}, "density_g_per_cm3": 3.267, "youngs_modulus_gpa": 57.993, "mean_coordination": 3.881, "mean_bond_length_angstrom": 1.748, "formation_energy_ev_per_atom": -2.388, "static_dielectric_constant": 6.804, "refractive_index": 1.622, "bulk_modulus_gpa": 41.564, "shear_modulus_gpa": 22.878, "electronic_dielectric_constant": 2.588, "hse06_gap_between_levels_at_gamma_ev": 4.939, "failures": [], "structure_from_the_learned_potential": {"cubic_cell_side_angstrom": 11.065, "positions_angstrom": {"B": [[2.962, 9.786, 3.141], [8.886, 10.925, 6.44], [9.862, 8.815, 7.265], [9.941, 7.162, 0.443], [5.018, 6.327, 6.304], [6.753, 10.995, 10.758], [5.525, 8.63, 6.805], [1.107, 6.959, 10.828], [4.507, 2.117, 6.149], [7.993, 4.154, 8.86]], "O": [[8.744, 7.75, 0.69], [3.304, 5.436, 2.651], [1.868, 5.064, 5.066], [5.724, 4.801, 3.414], [4.866, 1.026, 5.378], [2.331, 11.011, 2.869], [2.891, 3.782, 0.667], [6.941, 1.196, 10.209], [1.593, 7.631, 5.838], [8.835, 0.373, 5.179], [3.757, 1.195, 0.486], [8.896, 9.534, 6.56], [1.585, 10.815, 0.341], [1.483, 6.83, 9.54], [0.417, 3.998, 10.259], [5.371, 5.053, 6.519], [10.703, 5.426, 6.952], [10.196, 2.66, 6.355], [4.062, 6.679, 5.335], [1.97, 1.723, 9.748], [0.189, 9.436, 4.696], [0.017, 9.944, 2.253], [4.294, 8.093, 9.912], [1.66, 3.624, 8.015], [8.154, 2.907, 8.042], [8.151, 5.389, 2.756], [0.038, 7.782, 0.1], [0.079, 9.279, 7.28], [9.51, 7.625, 7.805], [8.082, 8.676, 3.496], [8.21, 5.298, 7.958], [8.948, 0.589, 7.567], [4.176, 4.826, 9.456], [5.693, 9.174, 5.585], [10.466, 3.122, 3.854], [6.077, 7.739, 2.134], [3.509, 10.625, 9.528], [7.641, 3.625, 4.806], [0.945, 4.258, 2.224], [9.871, 3.233, 1.15], [4.157, 2.518, 2.655], [5.622, 7.305, 7.082], [4.852, 2.217, 7.491], [2.339, 10.192, 6.141], [4.273, 9.932, 3.441], [2.827, 5.932, 7.395], [5.352, 3.196, 0.252], [0.507, 1.555, 2.008], [10.77, 7.362, 3.132], [8.794, 4.083, 10.023], [6.055, 10.033, 10.099], [10.623, 2.05, 8.881], [3.714, 3.103, 5.664], [7.292, 10.828, 0.925], [5.926, 5.711, 0.29], [9.976, 5.776, 0.469], [5.059, 9.541, 7.753], [7.384, 2.792, 2.442], [2.196, 8.641, 3.112], [1.817, 6.303, 0.739], [6.589, 4.055, 9.239], [8.552, 6.32, 5.643]], "Si": [[10.973, 3.037, 2.348], [4.696, 9.507, 9.386], [1.154, 9.171, 6.055], [7.204, 4.146, 3.297], [5.492, 4.552, 10.339], [1.052, 0.066, 1.833], [2.7, 0.527, 10.516], [0.539, 8.684, 3.219], [0.948, 2.828, 9.206], [2.216, 4.98, 1.563], [10.04, 4.278, 10.985], [2.518, 6.306, 5.83], [9.545, 2.108, 7.698], [4.014, 2.691, 1.06], [9.291, 6.181, 7.077]], "Zn": [[0.319, 4.042, 5.547], [5.952, 8.596, 3.804], [1.034, 5.513, 8.239], [4.968, 6.201, 2.135], [3.697, 4.013, 7.59], [9.006, 6.847, 3.767], [7.456, 6.394, 1.223], [7.619, 9.097, 1.616], [6.339, 2.062, 8.612], [7.198, 4.852, 6.173], [4.308, 0.866, 3.52], [7.303, 2.116, 0.778], [4.162, 10.433, 5.998], [9.009, 2.279, 4.774], [3.956, 4.138, 4.061], [3.455, 6.616, 9.223], [9.278, 9.801, 4.292]]}}, "structure_relaxed_by_dft": {"cubic_cell_side_angstrom": 11.02, "positions_angstrom": {"B": [[2.964, 9.752, 3.135], [8.774, 10.86, 6.431], [9.816, 8.781, 7.249], [9.896, 7.158, 0.439], [4.975, 6.318, 6.269], [6.765, 10.96, 10.729], [5.588, 8.596, 6.788], [1.1, 6.964, 10.771], [4.498, 2.074, 6.124], [7.944, 4.155, 8.817]], "O": [[8.682, 7.727, 0.656], [3.269, 5.436, 2.657], [1.869, 5.018, 5.038], [5.686, 4.81, 3.428], [4.91, 0.999, 5.355], [2.342, 10.977, 2.84], [2.867, 3.766, 0.681], [6.965, 1.195, 10.156], [1.508, 7.579, 5.803], [8.701, 0.357, 5.168], [3.754, 1.182, 0.506], [8.824, 9.469, 6.55], [1.598, 10.747, 0.313], [1.46, 6.828, 9.477], [0.414, 3.981, 10.214], [5.28, 5.026, 6.461], [10.622, 5.349, 6.922], [10.182, 2.566, 6.329], [4.019, 6.724, 5.318], [1.997, 1.728, 9.707], [0.18, 9.413, 4.667], [0.017, 9.918, 2.232], [4.292, 8.057, 9.859], [1.624, 3.594, 7.947], [8.13, 2.914, 7.992], [8.118, 5.347, 2.741], [0.036, 7.792, 0.102], [0.068, 9.288, 7.248], [9.509, 7.58, 7.794], [8.065, 8.629, 3.469], [8.134, 5.31, 7.93], [8.853, 0.568, 7.56], [4.12, 4.789, 9.414], [5.777, 9.137, 5.567], [10.416, 3.075, 3.842], [6.043, 7.725, 2.105], [3.558, 10.6, 9.473], [7.588, 3.61, 4.819], [0.902, 4.268, 2.199], [9.792, 3.216, 1.141], [4.151, 2.53, 2.665], [5.634, 7.262, 7.045], [4.846, 2.202, 7.463], [2.368, 10.11, 6.106], [4.272, 9.891, 3.476], [2.793, 5.921, 7.359], [5.336, 3.182, 0.255], [0.529, 1.569, 1.954], [10.722, 7.329, 3.089], [8.746, 4.098, 9.977], [6.08, 9.971, 10.1], [10.574, 2.009, 8.871], [3.659, 3.027, 5.638], [7.286, 10.832, 0.963], [5.875, 5.702, 0.278], [9.953, 5.77, 0.473], [5.133, 9.513, 7.733], [7.318, 2.757, 2.469], [2.19, 8.61, 3.099], [1.814, 6.298, 0.719], [6.542, 4.035, 9.19], [8.494, 6.324, 5.616]], "Si": [[10.911, 3.026, 2.329], [4.734, 9.467, 9.349], [1.139, 9.138, 6.029], [7.155, 4.126, 3.308], [5.447, 4.532, 10.288], [1.063, 0.074, 1.801], [2.72, 0.519, 10.462], [0.535, 8.654, 3.189], [0.945, 2.806, 9.165], [2.189, 4.98, 1.559], [9.99, 4.274, 10.941], [2.483, 6.29, 5.792], [9.501, 2.069, 7.68], [4.003, 2.685, 1.069], [9.237, 6.158, 7.044]], "Zn": [[0.334, 3.963, 5.544], [5.994, 8.538, 3.799], [1.001, 5.496, 8.202], [4.928, 6.191, 2.126], [3.656, 3.977, 7.547], [8.983, 6.794, 3.758], [7.414, 6.354, 1.213], [7.599, 9.073, 1.598], [6.332, 2.027, 8.564], [7.124, 4.83, 6.177], [4.345, 0.879, 3.5], [7.306, 2.102, 0.792], [4.186, 10.326, 5.878], [8.945, 2.257, 4.768], [3.91, 4.131, 4.075], [3.435, 6.593, 9.171], [9.235, 9.764, 4.284]]}}, "run_times": ["melt and quench on the learned potential PET-MAD-S 1.6 (with VASP's single points, to correct its pressure), 6 runs (99 to 104 atoms): 2,519 to 3,874 s each on 16 vCPUs (AMD EPYC, Intel Xeon).", "r²SCAN+rVV10 relaxation in VASP, 6 runs (99 to 104 atoms): 767 to 1,402 s each on 16 vCPUs (AMD EPYC, Intel Xeon).", "r²SCAN response to a field in VASP, 4 runs (99 to 104 atoms): 832 to 2,405 s each on 16 vCPUs (AMD EPYC, Intel Xeon).", "r²SCAN+rVV10 force constants in VASP, 4 runs (99 to 104 atoms): 878 to 1,992 s each on 16 vCPUs (AMD EPYC, Intel Xeon).", "r²SCAN+rVV10 elastic constants in VASP, 4 runs (99 to 104 atoms): 1,532 to 3,257 s each on 16 vCPUs (AMD EPYC, Intel Xeon).", "HSE06 levels in VASP, 4 runs (99 to 104 atoms): 125 to 298 s each on 16 vCPUs (AMD EPYC, Intel Xeon).", "r²SCAN optical spectrum in VASP, 4 runs (99 to 104 atoms): 1,178 to 1,957 s each on 16 vCPUs (AMD EPYC, Intel Xeon).", "r²SCAN response to a field in VASP (again, by damped steps, as the Born charges had missed their sum rule) (102 atoms): 1,394 s on 16 vCPUs (Intel Xeon).", "r²SCAN+rVV10 elastic constants in VASP, with no result, 2 runs: 2,158 to 3,106 s each on 16 vCPUs (AMD EPYC, Intel Xeon)."]}